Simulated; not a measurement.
{"formula": "Y3Zr2Sb3", "space_group": "P6_3/mcm", "property": "Mössbauer parameters", "of": {"nucleus": "121Sb"}, "method": {"name": "r²SCAN+rVV10", "program": "dft", "known_error": "In our tests its isomer shifts missed 16 measured ones by 0.5 mm/s on average, and its quadrupole couplings missed 83 measured ones of various elements, three of them Sb's, by 10% in the median."}, "notes": ["The parameters are for atoms at rest. Velocities are for the γ ray of 37.13 keV. The coupling is eQVzz, for the ground level's tabulated quadrupole moment Q of −543 mb (Stone, IAEA, INDC(NDS)-0833, 2021).", "The isomer shift is against InSb, from the density at the nucleus by a straight line that is fitted to the measured shifts of 16 sites. In our tests that line put InSb itself at +0.47 mm/s, and not at zero. How well it ranks similar crystals hasn't been tested.", "Spin–orbit coupling is left out, which can move the gradients at and beside Sb. In our tests it moved some heavy elements' by next to nothing, and Bi's in Bi₂Se₃ by over half."], "values": {"sites": {"Sb": {"isomer_shift_mm_per_s": 1.81, "quadrupole_coupling_mm_per_s": -2.72, "Vzz_1e21_V_per_m2": 6.22, "asymmetry": 0.56, "Vzz_axis": "along c"}}}, "structure": {"cell": {"a": 8.786, "c": 5.985}, "sites": [["Y", "6g", 0.2518, 0, 0.25], ["Zr", "4d", "1/3", "2/3", 0], ["Sb", "6g", 0.6082, 0, 0.25]], "relaxed_in": "r²SCAN+rVV10", "starting_structure": "a calculated one from the Alexandria database"}, "ground_state": {"method": "r²SCAN+rVV10", "program": "dft", "energy_above_hull_meV_per_atom": 31, "magnetic_order": "none"}, "notes_on_the_results": {"notes": ["By Löwdin's projections, Sb's valence shell holds 1.47 s and 3.77 p electrons, of which the p orbital along the axis of Vzz holds 1.23 electrons, and the two across it 1.27 each on average. These counts move charge from anions to cations, so they compare only between sites with like neighbours, and to about 0.03 electron. In our tests an imbalance of under 0.2 electron followed the gradient poorly. In a few test crystals an s electron was worth about −19 mm/s of shift, and a p electron +1."]}, "run_times": {"this_property": ["r²SCAN+rVV10 single point with electric field gradients, 2 runs (16 atoms): 19 s (704 k-points) and 19 s (324 k-points) on 16 vCPUs (AMD EPYC).", "r²SCAN+rVV10 single point (16 atoms, 324 k-points): 17 s on 16 vCPUs (AMD EPYC).", "Together these used 15 vCPU-minutes."]}}